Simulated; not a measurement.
{"formula": "Mn2Fe2Co2GaAl", "space_group": "P-4m2", "property": "relaxed structure and formation energy", "method": {"name": "r²SCAN", "program": "dft", "known_error": "On magnetic metals in our tests, it missed measured formation enthalpies by 0.08 eV per atom and volumes by 2% on average. Its competing phases and elements may have used any of our builds. Put on one zero, their energies agreed within 0.13 meV per atom in nine of ten, but about one magnetic run in fifty ended in another state."}, "notes": ["A learned potential took the relaxation's first steps, and DFT finished it. No distortion of lower symmetry was looked for, except any that an order of spins or orbitals brings, so the crystal may be unstable against one.", "The hull is built from a list of measured and predicted phases of these elements, in the same method. Most of those were relaxed by a learned potential and then loosely by DFT, which in a few left the potential's cell as it was.", "In our tests the cohesive energies of 22 transition metals missed by 0.4 eV per atom on average, and a compound carries its elements' errors in proportion.", "The states at the Fermi level are averaged over about 0.1 eV.", "A label such as Mn1 counts that element's sites, in the structure's order.", "Our list of phases has no other structure of this formula, so none was compared.", "r²SCAN puts the magnetic metals Cr, Fe and Co too low in energy beside many of their compounds, so one that has been made can seem unstable, most of all where that element is among its competing phases. In our tests, the formation energies of CoSb, Co₂P, Zr₂Co, HfCo₂, FeGe, FeSi and Cr₃Si lay about 0.1 to 0.2 eV per atom above measured ones, but those of Pt's alloys with Cr or Fe (CrPt₃, FePt, FePt₃ and Fe₃Pt) lay about as far below.", "r²SCAN can give a metal moments that are too large, or that the real one lacks, and can choose the wrong order."], "caution": "Some of these results are doubtful; see the notes after them.", "values": {"formation_energy_eV_per_atom": -0.122, "energy_above_hull_meV_per_atom": 161, "cohesive_energy_eV_per_atom": 4.08, "band_gap_eV": 0.0, "states_at_fermi_level_per_eV_per_atom": 0.59, "unenhanced_sommerfeld_coefficient_mJ_per_K2_per_mol_of_atoms": 1.39, "density_g_per_cm3": 7.52, "volume_Å3_per_atom": 12.04, "magnetic_order": "ferrimagnetic", "kind_of_order_is_decided_in_this_method": false, "net_moment_μB_per_formula_unit": 5.9, "dimensions_of_bonding": 3, "is_polar": false, "nearest_neighbours_Å": {"Co–Ga": 2.5, "Fe–Al": 2.5, "Mn–Co": 2.5, "Mn–Fe": 2.5}, "neighbours": {"Mn1": "4 Co at 2.50 Å, 4 Fe at 2.50 Å, 4 Ga at 2.89 Å and 2 Al at 2.89 Å", "Mn2": "4 Fe at 2.50 Å, 4 Co at 2.50 Å, 4 Al at 2.89 Å and 2 Ga at 2.89 Å", "Fe": "4 Mn at 2.50 Å, 2 Al at 2.50 Å, 2 Ga at 2.50 Å and 6 Co (1 at 2.88, 4 at 2.89 and 1 at 2.90 Å)", "Co": "4 Mn at 2.50 Å, 2 Al at 2.50 Å, 2 Ga at 2.50 Å and 6 Fe (1 at 2.88, 4 at 2.89 and 1 at 2.90 Å)", "Ga": "4 Co at 2.50 Å, 4 Fe at 2.50 Å and 6 Mn at 2.89 Å", "Al": "4 Fe at 2.50 Å, 4 Co at 2.50 Å and 6 Mn at 2.89 Å"}, "lowest_mixture_of_other_formulas": [{"formula": "Mn2CoGa", "space_group": "Cmcm", "share_of_atoms": 0.5, "formation_energy_eV_per_atom": -0.277, "structure_is_from": "our own calculations"}, {"formula": "Fe3Al", "space_group": "R-3m", "share_of_atoms": 0.25, "formation_energy_eV_per_atom": -0.188, "structure_is_from": "our own calculations"}, {"formula": "Co2FeAl", "space_group": "Fm-3m", "share_of_atoms": 0.25, "formation_energy_eV_per_atom": -0.393, "structure_is_from": "the Materials Project"}], "energy_above_that_mixture_meV_per_atom": 161}, "structure": {"cell": {"a": 4.082, "c": 5.779}, "sites": [["Mn", "1a", 0, 0, 0], ["Mn", "1c", 0.5, 0.5, 0.5], ["Fe", "2g", 0, 0.5, 0.2511], ["Co", "2g", 0, 0.5, 0.7494], ["Ga", "1b", 0.5, 0.5, 0], ["Al", "1d", 0, 0, 0.5]], "relaxed_in": "r²SCAN", "before_relaxation": {"source": "a calculated one from the Open Quantum Materials Database", "space_group": "P-4m2", "cell": {"a": 4.027, "c": 5.698}, "sites": [["Mn", "1a", 0, 0, 0], ["Mn", "1c", 0.5, 0.5, 0.5], ["Fe", "2g", 0, 0.5, 0.2504], ["Co", "2g", 0, 0.5, 0.7491], ["Ga", "1b", 0.5, 0.5, 0], ["Al", "1d", 0, 0, 0.5]]}}, "notes_on_the_results": {"notes": ["The formation energy is relative to antiferromagnetic δ-Mn (lower in r²SCAN than its usual form), ferromagnetic bcc Fe, ferromagnetic fcc Co (lower in r²SCAN than its usual form), α-Ga and fcc Al.", "The magnetic order is undecided, since the lowest states are too close to rank with confidence."]}, "run_times": {"relaxation_and_ground_state": ["The learned potential PET-OMat, first guess at the structure, which DFT may not use (8 atoms): 8 s on 4 vCPUs (AMD EPYC).", "r²SCAN single point, 21 runs (8 atoms, spin-polarised): from 10 s (96 k-points) to 42 s (864 k-points) on 4 vCPUs (AMD EPYC), summing to 8.0 min.", "r²SCAN single point, 7 runs (spin-polarised): from 12 s (16 atoms, 160 k-points, light settings) to 36 s (16 atoms, 432 k-points) on 16 vCPUs (AMD EPYC), summing to 2.5 min.", "r²SCAN relaxation, 10 runs (spin-polarised): from 11 s (8 atoms, 392 k-points, 3 steps) to 77 s (16 atoms, 180 k-points, 8 steps) on 16 vCPUs, summing to 4.6 min.", "r²SCAN single point with band energies (8 atoms, 864 k-points, bands at 205 k-points, spin-polarised): 22 s on 16 vCPUs (Intel Xeon).", "Together these used 2.5 vCPU-hours."]}}